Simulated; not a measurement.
{"formula": "Cs2AgBiCl6", "space_group": "Fm-3m", "property": "the elastic constants, and the bulk, shear and Young's moduli", "method": {"name": "small strains, starting from the crystal as relaxed in rVV10", "program": "VASP 6.6.1", "run_in": "rVV10", "as_run": ["VASP strained the relaxed crystal, in rVV10."], "in_general": "The cell is strained slightly along each independent direction, its atoms are relaxed, and the elastic constants are read from the stresses, in the ground state's own method and magnetic order. The moduli are Hill's means for a dense polycrystal at 0 K. They say how a perfect crystal gives at first, and nothing of when it yields or breaks. Our DFT code, VASP or ABINIT gives the forces and stresses, and our own scripts fit the constants to them. Outside our DFT code they also relax the atoms, and they correct VASP's stress for its cutoff."}, "notes": ["VASP strained the relaxed crystal, in rVV10."], "structure": {"cell": {"a": 10.818}, "sites": [["Cs", "8c", 0.25, 0.25, 0.25], ["Ag", "4a", 0, 0, 0], ["Bi", "4b", 0.5, 0.5, 0.5], ["Cl", "24e", 0.248, 0, 0]], "relaxed_in": "rVV10", "starting_structure": "a measured one from the Crystallography Open Database"}, "values": {"bulk_modulus_in_GPa": 31, "shear_modulus_in_GPa": 10, "Young's_modulus_in_GPa": 28}, "notes_on_the_results": {"notes": ["Elastic constants in GPa (atoms relaxed under strains of about 1%): C₁₁ = 52.3, C₁₂ = 19.6, C₄₄ = 7.6.", "A polycrystal, by Hill's mean: bulk modulus 30.5 GPa, shear modulus 10.4 GPa, Young's modulus 28.0 GPa, Poisson's ratio 0.35."]}, "run_times": {"this_calculation": ["The learned potential PET-OMat, finite-difference Hessian to precondition DFT's relaxation, 3 runs (10 atoms): 10 to 13 s each on 4 vCPUs (AMD EPYC), summing to 34 s.", "VASP, rVV10 relaxation in a fixed cell for the elastic constants, 3 runs (10 atoms, 4×4×4 k-mesh): from 1.8 min (2 steps) to 4.2 min (3 steps) on 16 vCPUs (Intel Xeon), summing to 10 min.", "Together these used 2.7 vCPU-hours."]}}